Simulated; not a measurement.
{"formula": "La2Pd3AuGa4", "space_group": "P-4m2", "property": "relaxed structure and formation energy", "method": {"name": "r²SCAN", "program": "dft", "known_error": "On alloys and other crystals with few anions or none in our tests, it missed measured formation enthalpies by 0.05 eV per atom and volumes by 1.5% on average. Its competing phases and elements may have used any of our builds. Put on one zero, their energies agreed within 0.13 meV per atom in nine of ten, but about one magnetic run in fifty ended in another state."}, "notes": ["A learned potential took the relaxation's first steps, and DFT finished it. No distortion of lower symmetry was looked for, except any that an order of spins or orbitals brings, so the crystal may be unstable against one.", "The values with spin–orbit coupling rest on a further run, with no atom moved. All the others leave it out.", "The hull is built from a list of measured and predicted phases of these elements, in the same method. Most of those were relaxed by a learned potential and then loosely by DFT, which in a few left the potential's cell as it was.", "In our tests the cohesive energies of 22 transition metals missed by 0.4 eV per atom on average, and a compound carries its elements' errors in proportion.", "The states at the Fermi level are averaged over about 0.1 eV.", "A label such as Pd1 counts that element's sites, in the structure's order.", "The formation energy is relative to double hcp La, fcc Pd (ferromagnetic in r²SCAN, unlike the real metal; the moments lower that metal by about 10 meV per Pd atom), fcc Au and α-Ga.", "Our list of phases has no other structure of this formula, so none was compared."], "values": {"formation_energy_eV_per_atom": -0.838, "energy_above_hull_meV_per_atom": 10, "cohesive_energy_eV_per_atom": 4.33, "band_gap_eV": 0.0, "states_at_fermi_level_per_eV_per_atom": 0.63, "unenhanced_sommerfeld_coefficient_mJ_per_K2_per_mol_of_atoms": 1.48, "density_g_per_cm3": 8.94, "volume_Å3_per_atom": 19.93, "magnetic_order": "none", "formation_energy_with_spin_orbit_eV_per_atom": -0.842, "band_gap_with_spin_orbit_eV": 0.0, "states_at_fermi_level_with_spin_orbit_per_eV_per_atom": 0.63, "dimensions_of_bonding": 3, "is_polar": false, "nearest_neighbours_Å": {"Pd–Ga": 2.48, "Au–Ga": 2.58, "La–Ga": 3.35}, "neighbours": {"La": "8 Ga (4 at 3.35 and 4 at 3.37 Å), 6 Pd (4 at 3.37 and 2 at 3.39 Å) and 2 Au at 3.39 Å", "Pd1": "4 Ga at 2.58 Å, 4 Au at 3.13 Å and 4 La at 3.39 Å [distorted cuboctahedron]", "Pd2": "5 Ga (1 at 2.48 and 4 at 2.55 Å) and 4 La at 3.37 Å", "Au": "4 Ga at 2.58 Å, 4 Pd at 3.13 Å and 4 La at 3.39 Å [distorted cuboctahedron]", "Ga1 and Ga2": "4 Pd at 2.55 Å, 4 Ga at 3.13 Å and 4 La at 3.35 Å", "Ga3": "3 Pd (1 at 2.48 and 2 at 2.58 Å), 2 Au at 2.58 Å and 4 La at 3.37 Å"}, "lowest_mixture_of_other_formulas": [{"formula": "La2Pd3Ga5", "space_group": "Ibam", "share_of_atoms": 0.556, "formation_energy_eV_per_atom": -0.854, "structure_is_from": "Alexandria"}, {"formula": "LaPd6Ga4", "space_group": "P-6m2", "share_of_atoms": 0.244, "formation_energy_eV_per_atom": -0.795, "structure_is_from": "Alexandria"}, {"formula": "La2Au3Ga", "space_group": "Pmm2", "share_of_atoms": 0.2, "formation_energy_eV_per_atom": -0.895, "structure_is_from": "Alexandria"}], "energy_above_that_mixture_meV_per_atom": 10}, "structure": {"cell": {"a": 4.433, "c": 10.143}, "sites": [["La", "2g", 0, 0.5, 0.2529], ["Pd", "1a", 0, 0, 0], ["Pd", "2g", 0, 0.5, 0.6252], ["Au", "1b", 0.5, 0.5, 0], ["Ga", "1c", 0.5, 0.5, 0.5], ["Ga", "1d", 0, 0, 0.5], ["Ga", "2g", 0, 0.5, 0.87]], "relaxed_in": "r²SCAN", "before_relaxation": {"source": "a calculated one from the Alexandria database", "space_group": "P-4m2", "cell": {"a": 4.384, "c": 10.551}, "sites": [["La", "2g", 0, 0.5, 0.2581], ["Pd", "1a", 0, 0, 0], ["Pd", "2g", 0, 0.5, 0.6286], ["Au", "1b", 0.5, 0.5, 0], ["Ga", "1c", 0.5, 0.5, 0.5], ["Ga", "1d", 0, 0, 0.5], ["Ga", "2g", 0, 0.5, 0.8663]]}}, "notes_on_the_results": {"notes": ["No lower state came from starting with parallel or opposed spins."]}, "run_times": {"relaxation_and_ground_state": ["The learned potential PET-MAD, first guess at the structure, which DFT may not use (10 atoms): 17 s on 4 vCPUs (AMD EPYC).", "r²SCAN single point, 8 runs (10 atoms): from 15 s (192 k-points, light settings) to 54 s (192 k-points, spin-polarised, light settings) on 4 vCPUs (AMD EPYC), summing to 3.9 min.", "r²SCAN single point, 4 runs (20 atoms, spin-polarised, light settings): from 20 s (98 k-points) to 31 s (96 k-points) on 16 vCPUs (AMD EPYC), summing to 1.8 min.", "r²SCAN relaxation (10 atoms, 196 k-points, 5 steps): 12 s on 16 vCPUs (AMD EPYC).", "r²SCAN single point with band energies (10 atoms, 256 k-points, bands at 115 k-points): 15 s on 16 vCPUs (AMD EPYC).", "r²SCAN single point with density of states (10 atoms, 147 k-points, 1,176-point k-mesh for the density of states): 12 s on 16 vCPUs (AMD EPYC).", "r²SCAN+SOC single point with density of states (10 atoms, 147 k-points, 1,176-point k-mesh for the density of states): 44 s on 16 vCPUs (AMD EPYC).", "Together these used 67 vCPU-minutes."]}}